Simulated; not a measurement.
{"formula": "TiAg", "space_group": "P4/nmm", "property": "relaxed structure and ground state", "method": {"name": "OFR2", "program": "VASP 6.6.1", "in_general": "The crystal is relaxed with density functional theory in VASP, a plane-wave PAW code, using OFR2, a meta-GGA functional that takes the density's Laplacian in place of the orbitals' kinetic energy, with spin. DFT starts from a learned potential's guess (PET-MAD or PET-OMat) where that lies near the starting structure, and from the starting structure too where the guess goes far. A few collinear magnetic orders are tried wherever a moment survives, and the relaxation keeps the starting symmetry unless such an order lowers it. All this is at 0 K, for perfectly ordered crystals, without zero-point energy, spin–orbit coupling, a Hubbard U or long-range dispersion forces. VASP gives the energies, forces and stresses, and our own optimiser moves the atoms and the cell, with the stress corrected for the finite cutoff. In our tests 14 of 17 magnets with up to four atoms gave a result, for 4 to 38 core-hours each, and most larger ones hadn't after three hours on 16 CPUs. Its stress missed its energy's slope by enough to move the volumes of elemental H, Mn and Fe by 4 to 5%, and its forces on Zr were noisy by up to 0.08 eV/Å. Two elements that it doesn't take here converged in it to energies that seem too low by over 0.1 eV per atom, and a compound could do the same.", "caveats": ["In our tests this functional took one or more elements, which it isn't run on, to energies that seem too low by over 0.1 eV per atom. A compound could do the same."]}, "structure": {"origin_choice": 2, "cell": {"a": 2.887, "c": 8.048}, "sites": [["Ti", "2c", 0.25, 0.25, 0.1169], ["Ag", "2c", 0.25, 0.25, 0.6273]], "relaxed_in": "OFR2", "starting_structure": "a calculated one from the Materials Project", "before_relaxation": {"space_group": "P4/nmm", "origin_choice": 2, "cell": {"a": 2.904, "c": 8.133}, "sites": [["Ti", "2c", 0.25, 0.25, 0.1165], ["Ag", "2c", 0.25, 0.25, 0.6267]]}}, "values": {"volume_Å3_per_atom": 16.77, "density_g_per_cm3": 7.71, "formation_energy_eV_per_atom": -0.074, "band_gap_eV": 0.0, "magnetic_order": "none"}, "notes_on_the_results": {"notes": ["Relaxed TiAg: space group P4/nmm, 4 atoms in the primitive cell, 16.77 Å³ per atom, 7.71 g/cm³", "Neighbours: Ti has 8 Ti (4 at 2.78 and 4 at 2.89 Å) and 4 Ag at 2.90 Å [cuboctahedron]. Ag has 8 Ag at 2.89 Å and 4 Ti at 2.90 Å [cuboctahedron].", "Formation energy: −0.074 eV per atom, from hcp Ti (space group P6_3/mmc) and fcc Ag (space group Fm-3m).", "Magnetism: no moments. No lower state came from starting with parallel spins.", "Band gap (OFR2): none, so it is a metal. The density of states at the Fermi level, averaged over about 0.1 eV, is 0.32 per eV per atom."]}, "run_times": {"this_calculation": ["VASP, OFR2 single point, 3 runs (4 atoms, light settings): from 81 s (384 k-points) to 2.0 min (384 k-points, spin-polarised) on 4 vCPUs, summing to 5.2 min.", "The learned potential PET-OMat, finite-difference Hessian to precondition DFT's relaxation, 2 runs (4 atoms): 8 to 13 s each on 4 vCPUs.", "VASP, OFR2 relaxation (4 atoms, 294 k-points, 5 steps): 7.1 min on 4 vCPUs (Intel Xeon).", "VASP, OFR2 relaxation (4 atoms, 1,620 k-points, 5 steps): 7.4 min on 16 vCPUs (AMD EPYC).", "VASP, OFR2 single point with band energies (4 atoms, 726 k-points, bands at 164 k-points): 1.9 min on 16 vCPUs (AMD EPYC).", "Together these used 3.3 vCPU-hours."]}}